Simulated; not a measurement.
{"formula": "Ca2ZrVO6", "space_group": "P2_1/c", "property": "dielectric response", "method": {"name": "r²SCAN+U (U = 1 eV on V) finite displacements for the vibrations and the Born charges, by forces and Berry phases, and HSE06 perturbation theory for the electronic permittivity, at 0 K, in its magnetic order", "program": "dft", "known_error": "In our tests of this method on magnetic insulators in which HSE06 gave a value, most of them with a U, the electronic permittivity was typically 5% from the measured one (12 crystals, whose mean errors reached 10%), and the static one typically 7% (15, many measured at room temperature, whose mean errors reached 21%)."}, "notes": ["Perturbation theory here doesn't take r²SCAN with spin, so the electronic permittivity is HSE06's, on the same structure.", "The indices and the reflectance, at normal incidence, hold well below the gap and above the vibrations, and the polarisability is by Clausius and Mossotti's relation. A single permittivity is a mean over directions, and the single index and the reflectance follow from the mean electronic permittivity. The principal indices are listed lowest first, and the birefringence is their spread.", "Tensors have x along a and y in the plane of a and b, and a Born tensor is that of the atom at its site's listed position, with a row for each direction of the field. An element's sites are numbered in the structure's order.", "The listed frequencies are harmonic, at Γ and transverse, with each degenerate set given once. Stability away from Γ wasn't calculated.", "The remaining notes are on the crystal's structure and ground state.", "r²SCAN+U can choose the wrong magnetic order, or give one to a crystal that really has none.", "A U can give moments to a compound with one d electron that really has none, as it does the metal SrVO₃, and VO₂, whose ions really pair."], "caution": "Some of these results are doubtful; see the notes after them.", "values": {"static_permittivity": 62.4, "electronic_permittivity": 4.73, "ionic_permittivity": 57.6, "refractive_index": 2.17, "principal_refractive_indices": [2.148, 2.17, 2.204], "birefringence": 0.055, "reflectance_below_the_gap": 0.137, "electronic_polarisability_Å3_per_formula_unit": 15.7, "static_permittivity_tensor": [[72.6, 0, 0.2], [0, 80.4, 0], [0.2, 0, 34.0]], "electronic_permittivity_tensor": [[4.66, 0, -0.05], [0, 4.86, 0], [-0.05, 0, 4.66]], "born_charges_e": [{"site": "Ca", "mean": 2.43, "tensor": [[2.44, 0.01, -0.05], [-0.33, 2.48, 0.07], [-0.01, 0.02, 2.38]]}, {"site": "Zr", "mean": 6.31, "tensor": [[6.2, -0.51, 0.76], [0.57, 6.47, 0.05], [-0.73, 0.09, 6.26]]}, {"site": "V", "mean": 5.96, "tensor": [[5.85, -1.22, -0.73], [-0.39, 6.55, 0.24], [0.22, -0.05, 5.49]]}, {"site": "O1", "mean": -2.78, "tensor": [[-1.92, 0.02, -0.1], [-0.12, -1.77, -0.03], [0.04, 0, -4.66]]}, {"site": "O2", "mean": -2.8, "tensor": [[-3.27, 1.41, 0.01], [1.35, -3.39, 0.14], [0.13, 0.11, -1.75]]}, {"site": "O3", "mean": -2.98, "tensor": [[-3.28, -1.68, 0.13], [-1.67, -3.83, 0.2], [0.09, 0.24, -1.84]]}], "infrared_active_frequencies_cm-1": [96, 102, 126, 133, 149, 158, 163, 194, 200, 215, 219, 234, 249, 266, 279, 280, 288, 295, 327, 335, 361, 376, 378, 385, 444, 456, 469, 481, 497, 518, 520, 533, 533], "permittivity_that_each_adds": [11.2, 15.5, 0.92, 5.63, 0.47, 1.99, 0.0, 3.67, 1.59, 3.92, 0.41, 0.0, 4.22, 1.94, 0.58, 0.04, 0.46, 0.56, 0.45, 0.19, 0.65, 0.72, 0.46, 0.46, 0.07, 0.06, 0.0, 0.01, 0.16, 0.53, 0.12, 0.27, 0.39], "other_optical_frequencies_cm-1": [144, 172, 179, 188, 190, 207, 227, 232, 252, 283, 307, 337, 348, 351, 427, 431, 439, 465, 521, 527, 571, 709, 762, 790], "highest_polar_longitudinal_frequency_cm-1": 787}, "structure": {"cell": {"a": 5.444, "b": 5.554, "c": 9.528, "beta": 124.72}, "sites": [["Ca", "4e", 0.2596, 0.0469, 0.7493], ["Zr", "2a", 0, 0, 0], ["V", "2d", 0.5, 0, 0.5], ["O", "4e", 0.1685, 0.0284, 0.2569], ["O", "4e", 0.2578, 0.6984, 0.0478], ["O", "4e", 0.3579, 0.2194, 0.0457]], "relaxed_in": "r²SCAN+U (U = 1 eV on V)", "starting_structure": "a calculated one from the Alexandria database"}, "ground_state": {"method": "r²SCAN+U", "program": "dft", "energy_above_hull_meV_per_atom": 26, "magnetic_order": "ferromagnetic"}, "notes_on_the_results": {"notes": ["Of the 57.6 that the ions add to the mean permittivity, 15.5 comes from the vibration at 102 cm⁻¹ (kinetic energy 29% O, 29% V, 22% Ca and 20% Zr), 11.2 from that at 96 cm⁻¹ (60% Zr, 17% O, 12% Ca and 11% V) and 5.63 from that at 133 cm⁻¹ (47% O, 21% V, 18% Ca and 15% Zr). The polar vibrations' mean frequency, weighted by what each adds and taken over inverse squares, is 128 cm⁻¹.", "The lowest optical vibration's kinetic energy is 60% Zr, 17% O, 12% Ca and 11% V, and the highest one's 100% O.", "Where the gap without exact exchange is narrow or closed, as it is here, HSE06's electronic permittivity can be far off.", "The structure's symmetry forbids piezoelectricity.", "For comparison, the crystal was relaxed again and calculated wholly in PBEsol, with a U of 2.4 eV on V. Its volume there is 1.2% smaller. Its gap on the k-mesh is then 0.82 eV. That gives a mean electronic permittivity of 6.09 and a static one of 56.3, with the lowest vibration at 97 cm⁻¹. That relaxation, and any run in PBEsol with phonons or Berry phases, count in this record's times, but not in its values."]}, "run_times": {"this_property": ["r²SCAN+U finite-difference Γ-point phonons with their ground state (20 atoms, 96 k-points, spin-polarised): 12 min on 16 vCPUs (AMD EPYC).", "r²SCAN+U single point with Berry-phase polarisation, 31 runs (20 atoms, 245 k-points, spin-polarised): 30 s to 2.1 min each on 16 vCPUs (AMD EPYC), summing to 43 min.", "HSE06 single point (20 atoms, 36 k-points, spin-polarised): 8.7 min on 16 vCPUs (AMD EPYC).", "HSE06 DFPT permittivity and Born charges with their ground state (20 atoms, 36 k-points, further k-points of its own for the field's response, spin-polarised): 6.8 min on 32 vCPUs (AMD EPYC).", "PBEsol+U single point, 4 runs (20 atoms, spin-polarised): from 10 s (24 k-points, light settings) to 13 s (36 k-points) on 4 vCPUs, summing to 46 s.", "PBEsol+U single point, 2 runs (20 atoms, spin-polarised): 13 s (192 k-points) and 19 s (168 k-points) on 16 vCPUs (AMD EPYC).", "PBEsol+U search for the lowest filling of the orbitals, 2 runs (20 atoms, 12 k-points, spin-polarised, light settings): 9 to 76 s each on 4 vCPUs (AMD EPYC).", "PBEsol+U relaxation (20 atoms, 72 k-points, spin-polarised, 8 steps): 27 s on 16 vCPUs (AMD EPYC).", "PBEsol+U single point with band energies, 3 runs (20 atoms, 168 k-points, spin-polarised): from 17 s (bands at 10 k-points) to 31 s (bands at 181 k-points) on 16 vCPUs (AMD EPYC), summing to 69 s.", "PBEsol+U DFPT Γ-point phonons, permittivity and Born charges with their ground state (20 atoms, 96 k-points, further k-points of its own for the field's response, spin-polarised): 5.3 min on 16 vCPUs (AMD EPYC).", "Together these used 23 vCPU-hours."]}}